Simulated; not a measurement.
{"formula": "RhIr2Si2", "space_group": "P-3m1", "property": "optical response and colour of a metal", "method": {"name": "r²SCAN", "program": "dft", "known_error": "In our tests on 21 metals, its reflectance near 633 nm missed the measured one by 4 percentage points in the median, but by 19 to 28 in copper, TiN and AuAl₂, and in an earlier test by 38 in VN."}, "notes": ["The spectrum is that of independent particles, without local fields or spin–orbit coupling. The free electrons' damping isn't calculated, but taken as 0.1 eV. The transitions between bands are smeared by 0.1 eV, and their lifetimes, which would smooth peaks and dips, are left out.", "A reflectance is a flat surface's at normal incidence, and the colour is that of its mirror reflection in daylight. They and ε are means over polarisations. The film is free-standing and has that mean ε, and the sunlight is AM1.5G. The sphere is far smaller than the wavelength, and a value for a range is a mean over photon energy.", "The lowest plasmon is taken as the first energy at which ε₁ rises through zero with an ε₂ under 2, or under 5 if that zero is sharp. The strongest peak of energy loss can lie far higher. Over 8 eV ε₁ often grazes zero, so the plasmon can be many eV wide, and another zero could have counted. Its energy hasn't been tested against measurement."], "values": {"unscreened_plasma_energy_of_free_electrons_eV": 6.17, "least_unscreened_plasma_energy_over_polarisations_eV": 5.51, "polarisation_of_plasmon_and_onset": "across c", "lowest_plasmon_eV": 22.07, "interband_onset_eV": null, "reflectance_percent": {"450 nm": 46, "550 nm": 49, "633 nm": 48, "650 nm": 48}, "permittivity_at_633_nm": {"ε1": 2.7, "ε2": 17}, "interband_ε2": {"0.5 eV": 25, "0.75 eV": 21, "1 eV": 16, "1.25 eV": 14, "1.5 eV": 14, "2 eV": 17, "3 eV": 12, "5 eV": 9.6}, "colour_CIELAB": {"L*": 75, "a*": -1, "b*": 2, "C*": 3}, "sunlight_absorbed_by_an_opaque_piece_percent": 43, "daylight_through_a_10_nm_film_percent": 27, "width_of_hyperbolic_range_eV": 0.0, "absorption_of_a_small_sphere_in_water_um2_per_um3": {"400 to 700 nm": 16, "700 to 1350 nm": 7.7}, "mean_interband_ε2_from_800_to_2500_nm": 18}, "structure": {"cell": {"a": 3.987, "c": 5.077}, "sites": [["Rh", "1a", 0, 0, 0], ["Ir", "2d", "1/3", "2/3", 0.3234], ["Si", "2d", "1/3", "2/3", 0.8002]], "relaxed_in": "r²SCAN", "starting_structure": "a calculated one from the Alexandria database"}, "ground_state": {"method": "r²SCAN", "program": "dft", "energy_above_hull_meV_per_atom": 0, "magnetic_order": "none"}, "notes_on_the_results": {"notes": ["The free electrons' plasma energy is 6.17 eV (6.5 across c and 5.5 along c). The plasmon is given for light polarised across c, where the crystal conducts best. That polarisation's ε₁ first rises through zero at 1.65 eV, but with an ε₂ of 15 that is too damped to count as a plasmon. The lowest zero that is sharp, or has little loss, is the plasmon at 22.07 eV.", "Up to 8 eV, the mean ε₂ of the transitions between bands has local peaks of 25 at 0.5 eV and 17 at 2.1 eV. For light polarised across c, the ε₂ of the transitions between bands is already over 1 at 0.3 eV, the lowest energy that is looked at, so no onset is given. A clear window, in which it stays under 1 just above the plasmon, is looked for only where the plasmon lies under 5 eV.", "At 633 nm, depending on the polarisation, it reflects 47% across c and 51% along c, a contrast of 4 points.", "The absorption of a small sphere of it in water has no strong, clear peak between 0.5 and 5 eV, but rises to 41 μm² per μm³ by 5 eV. The sphere's plasmon needs ε₁ near −3.5 and a small ε₂.", "From 6.40 eV to 7.07 eV, ε₁ is negative for one polarisation and positive for another, and that is the widest of several such stretches. But to count as hyperbolic it has to be larger in size than ε₂ in both, and no such range is 0.05 eV wide. Within that stretch it comes nearest at 6.68 eV, where ε is 0.53 + 7.5i across c and −0.54 + 8.0i along c."]}, "run_times": {"this_property": ["r²SCAN single point with independent-particle optics (5 atoms, 972 k-points, 38 empty bands): 5.7 min on 4 vCPUs (AMD EPYC)."]}}